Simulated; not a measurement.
{"defect": "N in place of O", "place": "1.9 Å into the amorphous HfO₂ from interface 1, amorphous HfO₂ under amorphous SiO₂", "stack": "amorphous HfO₂ on amorphous SiO₂", "series": ["N on the O site in a stack of amorphous HfO₂ on amorphous SiO₂, by its depth at interface 1, amorphous HfO₂ under amorphous SiO₂"], "model": "The clean cell has 225 atoms and is 11.0 × 11.0 Å in the plane. It repeats 12 Å of amorphous HfO₂ and 12 Å of amorphous SiO₂, with no vacuum. The periodic stack has 12 Å of amorphous HfO₂ and 12 Å of amorphous SiO₂, with two abrupt interfaces and no hydrogen. Both glasses were melted and quenched together, with walls to keep their cations from mixing, on the learned potential NEP89, and then annealed on the learned potential PET-MAD, while a restraint kept the layers from polarising along the normal. This one was chosen from 12 that r²SCAN relaxed, by their energies, gaps, built-in fields and odd coordinations. r²SCAN aged it by keeping whichever of 441 local disturbances lowered it, and relaxed its atoms and its period at a fixed area. It is one model of many possible local structures.", "method": "Plane-wave PAW DFT in our DFT code, with waves that fade out about a cutoff of 510 eV and end at 561, the one k-point (¼, ¼, ¼) and 0.01 eV of Gaussian smearing. The meta-GGA r²SCAN and the screened hybrid HSE06 each relaxed all the atoms, at a fixed lattice. The learned potential PET-MAD, which knows no charge, relaxed 46 starts near this site and proposed 10 forms. Rough neutral single points, and then the relaxed states' orbitals, suggested which charges could be stable with the Fermi level between about -0.8 and 6.7 eV on HSE06's scale below. No charge past ±4 was tried, nor past ±2 in a cell that differs from the clean one only by an O atom or an added H. This case is an exception, as its search went on to +5. r²SCAN relaxed the likeliest forms, and some that were built by rule, with the charge +5, +4, +3, +2, +1, 0 or −1. In each charge that it held, it also relaxed any new form among the lowest two that another learned potential found from those forms and 32 or more distortions. That search had two rounds, whose starts and forms are counted together, repeats included. The second had more and other distortions, and handed up to twice as many forms to r²SCAN. In the end, in the model of the images, one Gaussian and its dipole were replaced, unless that gave a lower energy, by three Gaussian charges of either sign, at the defect's centre and 4 Å above and below it, which add up to its own and are fitted to the far atoms' potential. The forms were then ranked again. HSE06 relaxed the lowest of them and further starts, with the charge +5, +4, +3, +2, +1, 0 or −1. Each charge's lowest state was then solved again, in every functional, with a free spin and a search for lower electronic states. A charge counts only if it stays at the defect. Its periodic images are removed by this study's own solution of Komsa and Pasquarello's model, with a Gaussian charge and a fitted dipole between layers of calculated permittivity, lined up at the far atoms. As a check, HSE06 relaxed each state again in a cell of twice the area, without that search. A layer's band edges are calculated apart, in the same functional on a k-mesh, and lined up by the potential at its inner atoms. They are the bulk material's, and lack a thin layer's confinement, though a monolayer's are those of the lone sheet. A crystal's have r²SCAN's shift from spin–orbit coupling, which nothing else has, and a glass's lie in the tails of its bands. No energy has vibrations or temperature.", "known_errors": "Against 10 measured levels of dangling bonds at Si and SiC under SiO₂, HSE06 was 0.58 eV off on average (28% of the gap). That failed our check, as it did no better between like cases than predicting no change. On Si its +1/0 levels were on average 0.31 eV too low (28%), and its 0/−1 levels 0.13 eV too high (12%). On SiC those of a C adatom over a second-layer C, which may not be the measured centre, were 2.01 eV too high (62%). Against 46 measured levels of main-group defects in bulk crystals, placed in the middle of such stacks' channels, HSE06 gave a value for 43, and was 0.13 eV off on average (7% of the gap). That missed our marks, but beat predicting no change between like cases. Against 24 measured levels of transition metals placed likewise, HSE06 was 0.18 eV off on average (13% of the gap). That passed our check. Against 9 measured levels in insulators, which are less surely assigned, HSE06 gave a value for 7, and was 0.54 eV off on average (8% of the insulator's calculated gap), mostly too low. That missed our marks, but beat predicting no change between like cases. Against 36 measured valence offsets at insulators, HSE06 was 0.73 eV off on average (36% of their size), mostly too low. That missed our marks, but beat predicting no change between like cases. HSE06's isotropic hyperfine couplings were a median of 22% from 9 measured ones. That missed our marks, but beat predicting no change between like cases. This stack's HSE06 barrier for holes from amorphous HfO₂ into amorphous SiO₂, as a mean over its interfaces, is 0.37 eV (36%) under the median of 2 laboratories' measurements. A 4×4 k-mesh moved r²SCAN's formation energies of seven defects by up to 0.03 eV (about 1%) in a stack on Si that is 12 Å wide, and a Si vacancy's by 0.18 eV (about 5%) in one of 11 Å. The search for forms had one round unless the method says two, and it can miss a lower one, above all in a glass. After one round, a harder search put some charge over 0.1 eV lower in r²SCAN in 18 of 70 random defects, by 0.55 eV on average (19% of those formation energies) and up to 1.3. After two, a third round did so in 8 of 50 others, by 0.47 eV on average (23% of those formation energies) and up to 1.0. A state with fewer than two unpaired electrons had our DFT code's light search for lower electronic states, and its standard one lowered none of 180 such states. In 139 defects, VASP's r²SCAN levels on the same structures differed by 0.02 eV on average (0.8% of the first layer's HSE06 gap).", "notes": ["In HSE06's charge +5 every held start rebonded, so that the defect left the site at which it was made, or spread into the glass. A level to a charge that stayed includes that rearrangement, which needn't be undone when the carrier returns.", "In r²SCAN charge +4 lies 0.48 eV lower, by its relaxation alone, once the defect has moved to a site nearby, which isn't counted here.", "In HSE06 these atoms have left their sites in the clean stack, by up to 1.8 Å: in charge +4, N226 and Hf36; in charge +3, Hf36. The energies and levels of such a charge include that rearrangement.", "In charge +5 and +3 the atoms ended in different forms in HSE06 and r²SCAN, so part of their difference is one of structure.", "A cell of twice the area moves HSE06's energy of charge +3 by +0.27 eV, so the values aren't converged to better than that.", "In a cell of twice the area, charge +5, +3 and +2 relaxed to other bonds, which is part of its change there.", "In HSE06 the far atoms' potential fits the model of charge +5 poorly, so its correction is less sure.", "A level within about 1 eV of an edge of amorphous HfO₂ may be that of a carrier which the glass traps by itself, beside the defect.", "In the cell of twice the area, the stack rearranged far from the defect in charge +4, so that gives no check."], "conventions": "Edges, levels and orbitals count from each functional's own valence edge of amorphous HfO₂, where that layer comes nearest to the defect. A formation energy has the Fermi level there, and exchanges atoms with N₂ molecules and O₂ molecules. Atoms keep their numbers in the clean stack. The near atoms' places count from the defect's centre, with z across the layers. Each is at its periodic image nearest that, so a bond may cross the cell's edge. An IAO charge is an atom's charge in our DFT code's intrinsic atomic orbitals. A distortion includes any shift of whole layers against each other, which so small a cell can exaggerate.", "the_site_in_the_clean_stack_in_HSE06": {"atoms": [{"atom": "O114", "bonds_angstrom": ["Hf 2.168", "Hf 2.171", "Hf 2.241", "Hf 2.272"], "bond_angles_degrees": [93.0, 100.1, 101.6, 107.0, 116.5, 133.7], "iao_charge": -0.81}]}, "band_edges_eV": {"HSE06": {"amorphous HfO₂": {"valence": 0.0, "conduction": 5.55}, "amorphous SiO₂": {"valence": -0.8, "conduction": 6.67}}, "HISS": {"amorphous HfO₂": {"valence": 0.0, "conduction": 6.36}, "amorphous SiO₂": {"valence": -0.91, "conduction": 7.63}}, "TASK": {"amorphous HfO₂": {"valence": 0.0, "conduction": 5.32}, "amorphous SiO₂": {"valence": -0.82, "conduction": 7.68}}, "r²SCAN": {"amorphous HfO₂": {"valence": 0.0, "conduction": 4.44}, "amorphous SiO₂": {"valence": -0.72, "conduction": 5.64}}}, "lowest held charges as the Fermi level rises through the gap of amorphous HfO₂": {"HSE06": ["+5", "+4", "+3", "+1", "−1"], "HISS": ["+5", "+4", "+3", "+2", "−1"], "TASK": ["+4", "−1"], "r²SCAN": ["+4", "+3", "+2", "−1"]}, "charge_transition_levels": [{"charges": "+5/+4", "eV": {"HSE06": 0.59, "HISS": 0.86, "TASK": -0.29, "r²SCAN": -0.03}, "against amorphous HfO₂": {"in the gap": ["HSE06", "HISS"], "under the valence edge": ["TASK", "r²SCAN"]}, "in_HSE06": {"both_charges_can_be_the_lowest": true, "note": "The two charges differ in their bonds, so the distortion and any relaxation energy include that rebonding, which may have a barrier.", "from the edges of amorphous HfO₂, eV": {"over_valence": 0.59, "under_conduction": 4.97}, "from the edges of amorphous SiO₂, eV": {"over_valence": 1.39, "under_conduction": 6.08}, "at the fixed atoms of charge +5": {"vertical_level_eV": 2.52}}}, {"charges": "+4/+3", "eV": {"HSE06": 1.26, "HISS": 1.69, "TASK": 1.15, "r²SCAN": 0.41}, "against amorphous HfO₂": {"in the gap": ["HSE06", "HISS", "TASK", "r²SCAN"]}, "in_HSE06": {"both_charges_can_be_the_lowest": true, "note": "The two charges differ in their bonds, so the distortion and any relaxation energy include that rebonding, which may have a barrier.", "from the edges of amorphous HfO₂, eV": {"over_valence": 1.26, "under_conduction": 4.3}, "from the edges of amorphous SiO₂, eV": {"over_valence": 2.06, "under_conduction": 5.41}, "at the fixed atoms of charge +4": {"vertical_level_eV": 3.33, "relaxation_energy_eV": 2.08}, "at the fixed atoms of charge +3": {"vertical_level_eV": -0.73, "relaxation_energy_eV": 1.98}}}, {"charges": "+3/+2", "eV": {"HSE06": 1.4, "HISS": 1.83, "TASK": 0.43, "r²SCAN": 0.64}, "against amorphous HfO₂": {"in the gap": ["HSE06", "HISS", "TASK", "r²SCAN"]}, "in_HSE06": {"both_charges_can_be_the_lowest": false, "mass_weighted_distortion_angstrom_root_u": 9.7, "note": "The two charges differ in their bonds, so the distortion and any relaxation energy include that rebonding, which may have a barrier.", "from the edges of amorphous HfO₂, eV": {"over_valence": 1.4, "under_conduction": 4.16}, "from the edges of amorphous SiO₂, eV": {"over_valence": 2.2, "under_conduction": 5.27}, "at the fixed atoms of charge +3": {"vertical_level_eV": 5.12, "relaxation_energy_eV": 3.73}, "eV in a cell of twice the area": 1.27}}, {"charges": "+3/+1", "eV": {"HSE06": 1.39, "HISS": 1.93, "TASK": 0.63, "r²SCAN": 0.69}, "against amorphous HfO₂": {"in the gap": ["HSE06", "HISS", "TASK", "r²SCAN"]}, "in_HSE06": {"both_charges_can_be_the_lowest": true, "mass_weighted_distortion_angstrom_root_u": 30.0, "note": "The two charges differ in their bonds, so the distortion and any relaxation energy include that rebonding, which may have a barrier.", "from the edges of amorphous HfO₂, eV": {"over_valence": 1.39, "under_conduction": 4.16}, "from the edges of amorphous SiO₂, eV": {"over_valence": 2.2, "under_conduction": 5.28}, "eV in a cell of twice the area": 1.25}}, {"charges": "+2/+1", "eV": {"HSE06": 1.39, "HISS": 2.02, "TASK": 0.83, "r²SCAN": 0.73}, "against amorphous HfO₂": {"in the gap": ["HSE06", "HISS", "TASK", "r²SCAN"]}, "in_HSE06": {"both_charges_can_be_the_lowest": false, "mass_weighted_distortion_angstrom_root_u": 28.3, "note": "The two charges differ in their bonds, so the distortion and any relaxation energy include that rebonding, which may have a barrier.", "from the edges of amorphous HfO₂, eV": {"over_valence": 1.39, "under_conduction": 4.16}, "from the edges of amorphous SiO₂, eV": {"over_valence": 2.19, "under_conduction": 5.28}, "at the fixed atoms of charge +2": {"vertical_level_eV": 3.53, "relaxation_energy_eV": 2.14}, "at the fixed atoms of charge +1": {"vertical_level_eV": -0.35, "relaxation_energy_eV": 1.74}, "eV in a cell of twice the area": 1.22}}, {"charges": "+2/−1", "eV": {"HSE06": 1.48, "HISS": 2.0, "TASK": 0.8, "r²SCAN": 0.68}, "against amorphous HfO₂": {"in the gap": ["HSE06", "HISS", "TASK", "r²SCAN"]}}, {"charges": "+1/0", "eV": {"HSE06": 1.82, "HISS": 2.17, "TASK": 0.97, "r²SCAN": 0.74}, "against amorphous HfO₂": {"in the gap": ["HSE06", "HISS", "TASK", "r²SCAN"]}, "in_HSE06": {"both_charges_can_be_the_lowest": false, "mass_weighted_distortion_angstrom_root_u": 14.9, "note": "The two charges differ in their bonds, so the distortion and any relaxation energy include that rebonding, which may have a barrier.", "from the edges of amorphous HfO₂, eV": {"over_valence": 1.82, "under_conduction": 3.73}, "from the edges of amorphous SiO₂, eV": {"over_valence": 2.62, "under_conduction": 4.85}, "at the fixed atoms of charge +1": {"vertical_level_eV": 5.57, "relaxation_energy_eV": 3.75}, "eV in a cell of twice the area": 1.81}}, {"charges": "+1/−1", "eV": {"HSE06": 1.52, "HISS": 1.99, "TASK": 0.78, "r²SCAN": 0.65}, "against amorphous HfO₂": {"in the gap": ["HSE06", "HISS", "TASK", "r²SCAN"]}, "in_HSE06": {"both_charges_can_be_the_lowest": true, "note": "The two charges differ in their bonds, so the distortion and any relaxation energy include that rebonding, which may have a barrier.", "from the edges of amorphous HfO₂, eV": {"over_valence": 1.52, "under_conduction": 4.03}, "from the edges of amorphous SiO₂, eV": {"over_valence": 2.33, "under_conduction": 5.15}, "eV in a cell of twice the area": 1.52}}, {"charges": "0/−1", "eV": {"HSE06": 1.23, "HISS": 1.81, "TASK": 0.59, "r²SCAN": 0.57}, "against amorphous HfO₂": {"in the gap": ["HSE06", "HISS", "TASK", "r²SCAN"]}, "in_HSE06": {"both_charges_can_be_the_lowest": false, "from the edges of amorphous HfO₂, eV": {"over_valence": 1.23, "under_conduction": 4.33}, "from the edges of amorphous SiO₂, eV": {"over_valence": 2.03, "under_conduction": 5.44}, "at the fixed atoms of charge 0": {"vertical_level_eV": 2.66, "relaxation_energy_eV": 1.43}, "at the fixed atoms of charge −1": {"vertical_level_eV": -0.02, "relaxation_energy_eV": 1.25}, "eV in a cell of twice the area": 1.23}}], "U = E(q+1) + E(q−1) − 2E(q), in eV, by q": {"+3": {"HSE06": 0.14, "HISS": 0.15, "TASK": -0.72, "r²SCAN": 0.23}, "+2": {"HSE06": 0.0, "HISS": 0.19, "TASK": 0.4, "r²SCAN": 0.09}, "+1": {"HSE06": 0.43, "HISS": 0.15, "TASK": 0.13, "r²SCAN": 0.01}, "0": {"HSE06": -0.59, "HISS": -0.37, "TASK": -0.38, "r²SCAN": -0.17}}, "charge_states": [{"charge": "+5", "formation_energy_eV": {"HSE06": -1.06, "HISS": -3.03, "r²SCAN": 2.81}, "in_HSE06": {"net_spin_moment_mu_B": 0, "atoms": [{"atom": "N226", "bonds_angstrom": {"O210": 1.086}, "iao_charge": 0.4}, {"atom": "Hf1", "bonds_angstrom": {"O224": 1.887, "O215": 2.019, "O47": 2.04, "O79": 2.094, "O43": 2.156}, "iao_charge": 1.54, "iao_charge_in_the_clean_stack": 1.58}, {"atom": "O210", "bonds_angstrom": {"N226": 1.086}, "iao_charge": 0.16, "iao_charge_in_the_clean_stack": -0.72}, {"atom": "Hf9", "bonds_angstrom": {"O184": 2.001, "O160": 2.022, "O113": 2.051, "O163": 2.062, "O56": 2.115}, "iao_charge": 1.6, "iao_charge_in_the_clean_stack": 1.58}, {"atom": "O204", "bonds_angstrom": {"Hf12": 2.088, "Hf11": 2.103, "Hf13": 2.116}, "bond_angles_degrees": [99.3, 122.8, 132.5], "iao_charge": -0.77, "iao_charge_in_the_clean_stack": -0.78}, {"atom": "Hf11", "bonds_angstrom": {"O194": 2.008, "O181": 2.034, "O84": 2.094, "O204": 2.103, "O65": 2.146, "O163": 2.3}, "iao_charge": 1.61, "iao_charge_in_the_clean_stack": 1.6}, {"atom": "O69", "bonds_angstrom": {"Hf20": 2.086, "Hf34": 2.108, "Hf8": 2.121}, "bond_angles_degrees": [96.7, 104.8, 106.2], "iao_charge": -0.77, "iao_charge_in_the_clean_stack": -0.83}, {"atom": "Hf12", "bonds_angstrom": {"O70": 2.019, "O221": 2.027, "O204": 2.088, "O65": 2.094, "O99": 2.099, "O74": 2.617}, "iao_charge": 1.6, "iao_charge_in_the_clean_stack": 1.57}], "new_bonds_angstrom": {"Hf12–O74": 2.62, "Hf14–O171": 2.49, "Hf35–O120": 2.5, "Hf36–O88": 2.08, "Hf36–O179": 2.12, "Hf39–O105": 2.72, "Hf40–O78": 2.27, "O210–N226": 1.09}, "broken_bonds_angstrom": {"Hf1–O210": 3.24, "Hf9–O204": 3.05, "Hf11–O69": 3.07, "Hf12–O194": 3.23, "Hf17–O78": 4.99, "Hf28–O89": 2.97, "Hf36–O162": 3.76, "Hf36–O210": 4.39, "Hf40–O207": 2.92}, "largest_move_of_a_host_atom_angstrom": {"within 5 Å": 2.49, "beyond": 0.64}, "localised_orbitals": [{"eV": 1.68, "spin": "both", "filling": 0.0, "share_on_the_near_atoms": 0.98, "largest_shares": {"N226": 0.52, "O210": 0.34}}, {"eV": 2.23, "spin": "both", "filling": 0.0, "share_on_the_near_atoms": 0.97, "largest_shares": {"N226": 0.48, "O210": 0.28, "O162": 0.13}}], "included_correction_for_periodic_images_eV": 1.76, "near_atoms_angstrom": {"O78": [-0.01, 0.17, -0.38], "Hf40": [1.25, 1.49, 0.98], "Hf3": [0.65, -1.26, -1.68], "Hf25": [-1.52, 1.42, -0.99], "O177": [-2.47, 0.21, 0.64], "O222": [2.62, 0.02, 0.56], "O198": [-0.37, 2.81, 0.17], "O162": [1.26, -1.69, 2.06], "N226": [0.0, -2.82, 0.95], "O80": [1.89, -2.35, -0.72], "O109": [1.99, 0.14, -2.4], "O207": [-0.68, 0.74, 3.03], "O64": [-0.34, 2.18, -2.39], "O79": [-0.81, -2.77, -1.54], "O50": [2.4, 2.21, -0.41], "Hf36": [-2.24, -0.42, 2.51], "Hf24": [3.08, -1.87, 1.08], "Hf20": [3.76, 0.49, -1.18], "O210": [0.11, -3.87, 1.16], "O215": [-3.83, -2.39, -0.69], "Hf1": [-2.45, -3.86, -0.83], "Hf34": [3.51, 3.8, -1.0], "O56": [-2.41, 1.82, -4.37], "O69": [4.36, 2.25, -2.14], "Hf8": [-4.63, 2.58, -1.55], "O43": [-0.98, -5.44, -0.67], "O224": [-2.62, -4.28, -2.66], "O160": [-0.93, 4.8, -3.23], "Hf9": [-2.53, 3.91, -4.09], "O47": [-3.36, -5.28, 0.33], "O84": [3.07, 2.74, -4.89], "O163": [-4.37, 3.3, -3.4], "O194": [-5.16, 0.91, -4.58], "O113": [-1.59, 3.61, -5.89], "O99": [-2.75, 0.74, -7.18], "Hf11": [5.15, 2.73, -5.07], "O184": [-3.25, 5.5, -5.07], "O181": [4.68, 4.7, -4.94], "O204": [-4.27, 3.01, -6.43], "O65": [4.47, 1.87, -6.91], "O221": [-5.1, -0.51, -7.31], "Hf13": [-3.17, 4.72, -7.01], "Hf12": [-4.66, 1.42, -7.72], "O70": [-3.63, 2.39, -9.16], "O74": [-5.45, 0.35, -9.98]}}, "change of HSE06's formation energy in a cell of twice the area, eV": 0.09}, {"charge": "+4", "formation_energy_eV": {"HSE06": -0.47, "HISS": -2.16, "r²SCAN": 2.78}, "in_HSE06": {"net_spin_moment_mu_B": 1, "atoms": [{"atom": "N226", "bonds_angstrom": {"O210": 1.154}, "iao_charge": 0.17}, {"atom": "O210", "bonds_angstrom": {"N226": 1.154, "Hf1": 2.341}, "bond_angles_degrees": [127.4], "iao_charge": -0.12, "iao_charge_in_the_clean_stack": -0.72}, {"atom": "Hf9", "bonds_angstrom": {"O184": 2.022, "O160": 2.039, "O113": 2.078, "O56": 2.096, "O163": 2.154}, "iao_charge": 1.62, "iao_charge_in_the_clean_stack": 1.58}, {"atom": "O204", "bonds_angstrom": {"Hf13": 2.07, "Hf12": 2.077, "Hf11": 2.125}, "bond_angles_degrees": [92.7, 126.9, 135.6], "iao_charge": -0.77, "iao_charge_in_the_clean_stack": -0.78}, {"atom": "Hf11", "bonds_angstrom": {"O181": 2.001, "O84": 2.042, "O194": 2.12, "O204": 2.125, "O163": 2.175, "O65": 2.184}, "iao_charge": 1.61, "iao_charge_in_the_clean_stack": 1.6}, {"atom": "O69", "bonds_angstrom": {"Hf20": 2.041, "Hf34": 2.099, "Hf8": 2.151}, "bond_angles_degrees": [97.9, 103.7, 121.7], "iao_charge": -0.77, "iao_charge_in_the_clean_stack": -0.83}, {"atom": "Hf17", "bonds_angstrom": {"O194": 1.926, "O56": 2.036, "O219": 2.045, "O211": 2.071, "O220": 2.147}, "iao_charge": 1.57, "iao_charge_in_the_clean_stack": 1.56}, {"atom": "O78", "bonds_angstrom": {"Hf3": 1.935, "Hf25": 1.945}, "bond_angles_degrees": [139.1], "iao_charge": -0.7, "iao_charge_in_the_clean_stack": -0.78}], "new_bonds_angstrom": {"Hf14–O50": 2.24, "Hf36–O88": 2.11, "Hf36–O179": 2.11, "Hf39–O105": 2.45, "O210–N226": 1.15}, "broken_bonds_angstrom": {"Hf9–O204": 2.97, "Hf11–O69": 3.27, "Hf17–O78": 3.65, "Hf20–O50": 3.31, "Hf28–O89": 3.1, "Hf35–O43": 3.13, "Hf36–O162": 3.67, "Hf36–O210": 3.11}, "largest_move_of_a_host_atom_angstrom": {"within 5 Å": 1.66, "beyond": 0.76}, "hirshfeld_spins": {"N226": 0.58, "O210": 0.29}, "hyperfine_couplings_MHz": [{"atom": "O210", "isotope": "O-17", "isotropic": -26.9, "principal_values": [-135.4, 23.8, 30.8]}, {"atom": "N226", "isotope": "N-14", "isotropic": 17.1, "principal_values": [-23.4, -20.2, 94.9]}, {"atom": "Hf1", "isotope": "Hf-177", "isotropic": 23.8, "principal_values": [21.4, 21.8, 28.3]}, {"atom": "O80", "isotope": "O-17", "isotropic": -4.0, "principal_values": [-10.5, -0.8, -0.7]}], "localised_orbitals": [{"eV": -0.71, "spin": "up", "filling": 1.0, "share_on_the_near_atoms": 0.46, "largest_shares": {"N226": 0.23, "O210": 0.14, "O214": 0.04, "O75": 0.04}}, {"eV": 2.56, "spin": "up", "filling": 0.0, "share_on_the_near_atoms": 0.97, "largest_shares": {"N226": 0.54, "O210": 0.27}}, {"eV": 2.93, "spin": "down", "filling": 0.0, "share_on_the_near_atoms": 0.95, "largest_shares": {"N226": 0.51, "O210": 0.23}}, {"eV": 3.07, "spin": "down", "filling": 0.0, "share_on_the_near_atoms": 0.95, "largest_shares": {"N226": 0.54, "O210": 0.27}}], "included_correction_for_periodic_images_eV": 0.95, "near_atoms_angstrom": {"N226": [-0.42, -1.6, 0.46], "O78": [-0.95, -0.55, -1.52], "Hf25": [-1.62, 1.25, -1.17], "Hf40": [1.21, 1.69, 1.33], "O198": [-0.58, 2.42, 0.25], "O177": [-2.45, 0.29, 0.66], "Hf3": [0.71, -1.42, -2.02], "O222": [2.54, 0.33, 0.51], "O162": [1.2, -1.18, 2.16], "O210": [-1.18, -2.43, 0.71], "O64": [-0.15, 2.03, -2.29], "O80": [2.13, -2.07, -0.82], "O109": [2.07, 0.2, -2.4], "O207": [-0.72, 1.01, 3.12], "O50": [1.9, 2.8, -0.09], "Hf36": [-2.31, -0.22, 2.59], "Hf24": [2.86, -1.66, 1.13], "Hf20": [3.82, 0.35, -1.21], "O220": [-3.54, 0.64, -1.83], "Hf1": [-2.17, -3.95, -0.77], "O56": [-2.33, 1.71, -4.2], "O69": [4.21, 2.24, -1.9], "O219": [-3.91, -1.69, -3.1], "Hf34": [3.42, 3.94, -0.96], "Hf17": [-3.61, 0.16, -3.92], "O160": [-0.84, 4.53, -3.08], "Hf8": [-4.72, 2.55, -1.41], "O211": [-2.46, -1.08, -5.12], "Hf9": [-2.54, 3.78, -3.93], "O84": [3.09, 2.85, -4.69], "O163": [-4.5, 3.1, -3.36], "O113": [-1.56, 3.54, -5.75], "O194": [-4.97, 0.9, -5.06], "Hf11": [5.11, 2.8, -5.0], "O184": [-3.08, 5.46, -4.92], "O204": [-4.22, 3.1, -6.28], "O181": [4.74, 4.77, -4.93], "O65": [4.42, 1.93, -6.88], "Hf12": [-4.64, 1.39, -7.38], "Hf13": [-3.09, 4.72, -6.88]}}}, {"charge": "+3", "formation_energy_eV": {"HSE06": 0.78, "HISS": -0.47, "r²SCAN": 3.19}, "in_HSE06": {"net_spin_moment_mu_B": 0, "atoms": [{"atom": "N226", "bonds_angstrom": {"O210": 1.403, "O78": 1.479, "Hf3": 2.223}, "bond_angles_degrees": [65.9, 107.5, 122.6], "iao_charge": -0.18}, {"atom": "Hf9", "bonds_angstrom": {"O160": 1.993, "O184": 2.035, "O56": 2.081, "O113": 2.086, "O163": 2.135, "O100": 2.79}, "iao_charge": 1.59, "iao_charge_in_the_clean_stack": 1.58}, {"atom": "O204", "bonds_angstrom": {"Hf13": 2.07, "Hf12": 2.086, "Hf11": 2.131}, "bond_angles_degrees": [92.6, 128.4, 134.6], "iao_charge": -0.77, "iao_charge_in_the_clean_stack": -0.78}, {"atom": "Hf11", "bonds_angstrom": {"O181": 1.994, "O84": 2.044, "O204": 2.131, "O194": 2.135, "O163": 2.149, "O65": 2.192}, "iao_charge": 1.6, "iao_charge_in_the_clean_stack": 1.6}, {"atom": "O69", "bonds_angstrom": {"Hf20": 2.066, "Hf34": 2.113, "Hf8": 2.142}, "bond_angles_degrees": [96.4, 103.9, 115.7], "iao_charge": -0.78, "iao_charge_in_the_clean_stack": -0.83}, {"atom": "Hf17", "bonds_angstrom": {"O194": 1.929, "O219": 2.016, "O56": 2.029, "O211": 2.101, "O220": 2.137}, "iao_charge": 1.56, "iao_charge_in_the_clean_stack": 1.56}, {"atom": "O78", "bonds_angstrom": {"N226": 1.479, "Hf25": 2.072, "Hf3": 2.107}, "bond_angles_degrees": [74.3, 81.4, 122.1], "iao_charge": -0.49, "iao_charge_in_the_clean_stack": -0.78}, {"atom": "Hf20", "bonds_angstrom": {"O69": 2.066, "O109": 2.086, "O106": 2.092, "O195": 2.108, "O222": 2.109, "O91": 2.139}, "iao_charge": 1.55, "iao_charge_in_the_clean_stack": 1.57}], "new_bonds_angstrom": {"Hf3–N226": 2.22, "Hf9–O100": 2.79, "Hf14–O50": 2.22, "Hf36–O88": 2.2, "Hf36–O179": 2.11, "Hf39–O105": 2.6, "O78–N226": 1.48, "O210–N226": 1.4}, "broken_bonds_angstrom": {"Hf9–O204": 2.93, "Hf11–O69": 3.18, "Hf17–O78": 3.38, "Hf20–O50": 3.08, "Hf28–O89": 3.02, "Hf36–O162": 3.42}, "largest_move_of_a_host_atom_angstrom": {"within 5 Å": 1.25, "beyond": 0.46}, "localised_orbitals": [{"eV": -0.11, "spin": "both", "filling": 1.0, "share_on_the_near_atoms": 0.89, "largest_shares": {"N226": 0.42, "O210": 0.21, "O78": 0.1}}], "included_correction_for_periodic_images_eV": 0.59, "near_atoms_angstrom": {"N226": [-0.69, -0.7, -0.26], "O78": [-1.3, -0.67, -1.6], "O210": [-1.42, -1.61, 0.52], "Hf40": [1.14, 1.59, 1.29], "Hf25": [-1.71, 1.28, -1.03], "Hf3": [0.67, -1.36, -1.9], "O222": [2.5, 0.28, 0.5], "O198": [-0.6, 2.56, 0.28], "O162": [1.19, -1.26, 2.1], "O64": [-0.16, 1.9, -2.18], "O177": [-2.77, 0.63, 0.68], "O207": [-0.62, 0.87, 2.85], "O80": [2.12, -2.11, -0.83], "O109": [2.02, 0.22, -2.36], "Hf36": [-2.14, -0.48, 2.29], "O50": [1.93, 2.68, -0.16], "Hf24": [2.86, -1.7, 1.12], "Hf20": [3.74, 0.42, -1.2], "O220": [-3.65, 0.68, -1.82], "O100": [-2.73, 3.11, -1.22], "O195": [4.67, -1.25, -0.31], "O56": [-2.34, 1.66, -4.2], "O69": [4.2, 2.28, -1.97], "Hf34": [3.44, 3.93, -0.89], "O219": [-3.98, -1.68, -3.11], "Hf17": [-3.65, 0.15, -3.89], "O106": [4.58, -0.6, -2.82], "O160": [-0.89, 4.44, -3.09], "O91": [5.44, 1.16, -0.13], "Hf8": [-4.75, 2.57, -1.43], "O211": [-2.46, -1.12, -5.07], "Hf9": [-2.55, 3.72, -3.94], "O84": [3.05, 2.81, -4.75], "O163": [-4.51, 3.1, -3.38], "O113": [-1.59, 3.49, -5.78], "O194": [-4.99, 0.89, -5.06], "Hf11": [5.08, 2.81, -4.98], "O184": [-3.07, 5.47, -4.84], "O204": [-4.23, 3.1, -6.25], "O181": [4.69, 4.76, -4.9], "O65": [4.42, 1.93, -6.87], "Hf12": [-4.64, 1.37, -7.34], "Hf13": [-3.11, 4.74, -6.81]}}, "change of HSE06's formation energy in a cell of twice the area, eV": 0.27, "higher_forms_without_the_electronic_search": {"r²SCAN": [{"eV_higher": 0.11, "net_spin_moment_mu_B": 0, "new_bonds_angstrom": {"Hf3–N226": 2.78, "Hf9–O100": 2.5, "Hf14–O50": 2.24, "Hf36–O88": 2.28, "Hf36–O179": 2.18, "Hf36–N226": 2.27, "Hf39–O105": 2.36, "O162–N226": 1.64, "O210–N226": 1.38}, "broken_bonds_angstrom": {"Hf9–O204": 3.1, "Hf11–O69": 3.29, "Hf17–O78": 3.3, "Hf20–O50": 3.14, "Hf28–O89": 3.15, "Hf36–O162": 3.08}}, {"eV_higher": 0.12, "net_spin_moment_mu_B": 2, "new_bonds_angstrom": {"Hf3–N226": 2.59, "Hf9–O100": 2.54, "Hf14–O50": 2.21, "Hf36–O88": 2.16, "Hf36–O179": 2.1, "Hf39–O105": 2.36, "O210–N226": 1.27}, "broken_bonds_angstrom": {"Hf9–O204": 3.09, "Hf11–O69": 3.29, "Hf17–O78": 3.22, "Hf20–O50": 3.28, "Hf28–O89": 3.13, "Hf35–O43": 2.96, "Hf36–O162": 3.54}}, {"eV_higher": 0.16, "net_spin_moment_mu_B": 0, "new_bonds_angstrom": {"Hf3–N226": 2.23, "Hf9–O100": 2.71, "Hf14–O50": 2.22, "Hf36–O88": 2.2, "Hf36–O179": 2.11, "Hf39–O105": 2.51, "O78–N226": 1.53, "O210–N226": 1.41}, "broken_bonds_angstrom": {"Hf9–O204": 2.98, "Hf11–O69": 3.18, "Hf17–O78": 3.35, "Hf20–O50": 3.1, "Hf28–O89": 3.05, "Hf36–O162": 3.41}}, {"eV_higher": 0.25, "net_spin_moment_mu_B": 0, "new_bonds_angstrom": {"Hf3–N226": 2.21, "Hf9–O100": 2.81, "Hf14–O50": 2.2, "Hf25–N226": 2.13, "Hf36–O88": 2.33, "Hf36–O179": 2.15, "Hf39–O105": 2.36, "Hf40–N226": 2.83, "O64–N226": 1.43, "O78–N226": 1.52}, "broken_bonds_angstrom": {"Hf9–O204": 2.91, "Hf11–O69": 3.31, "Hf17–O78": 3.37, "Hf20–O50": 3.15, "Hf28–O89": 3.13, "Hf36–O162": 3.26}}]}}, {"charge": "+2", "formation_energy_eV": {"HSE06": 2.18, "HISS": 1.36, "r²SCAN": 3.83}, "in_HSE06": {"net_spin_moment_mu_B": 1, "atoms": [{"atom": "N226", "bonds_angstrom": {"O78": 1.378, "Hf3": 2.178, "Hf40": 2.556}, "bond_angles_degrees": [66.9, 129.8, 159.6], "iao_charge": -0.34}, {"atom": "Hf9", "bonds_angstrom": {"O160": 1.996, "O184": 2.027, "O56": 2.078, "O113": 2.106, "O163": 2.145, "O100": 2.739}, "iao_charge": 1.6, "iao_charge_in_the_clean_stack": 1.58}, {"atom": "O204", "bonds_angstrom": {"Hf13": 2.064, "Hf12": 2.072, "Hf11": 2.142}, "bond_angles_degrees": [92.3, 129.6, 134.5], "iao_charge": -0.77, "iao_charge_in_the_clean_stack": -0.78}, {"atom": "Hf11", "bonds_angstrom": {"O181": 1.994, "O84": 2.033, "O194": 2.139, "O204": 2.142, "O163": 2.144, "O65": 2.194}, "iao_charge": 1.6, "iao_charge_in_the_clean_stack": 1.6}, {"atom": "O69", "bonds_angstrom": {"Hf20": 2.07, "Hf34": 2.103, "Hf8": 2.129}, "bond_angles_degrees": [97.4, 103.9, 114.8], "iao_charge": -0.78, "iao_charge_in_the_clean_stack": -0.83}, {"atom": "Hf17", "bonds_angstrom": {"O194": 1.935, "O219": 2.01, "O56": 2.026, "O211": 2.11, "O220": 2.122}, "iao_charge": 1.56, "iao_charge_in_the_clean_stack": 1.56}, {"atom": "O78", "bonds_angstrom": {"N226": 1.378, "Hf25": 2.065, "Hf3": 2.071}, "bond_angles_degrees": [75.3, 79.0, 138.1], "iao_charge": -0.35, "iao_charge_in_the_clean_stack": -0.78}, {"atom": "Hf20", "bonds_angstrom": {"O69": 2.07, "O195": 2.093, "O109": 2.095, "O222": 2.1, "O106": 2.113, "O91": 2.136}, "iao_charge": 1.55, "iao_charge_in_the_clean_stack": 1.57}], "new_bonds_angstrom": {"Hf3–N226": 2.18, "Hf9–O100": 2.74, "Hf14–O50": 2.27, "Hf36–O88": 2.37, "Hf36–O179": 2.14, "Hf39–O105": 2.46, "Hf40–N226": 2.56, "O78–N226": 1.38}, "broken_bonds_angstrom": {"Hf9–O204": 2.98, "Hf11–O69": 3.23, "Hf17–O78": 3.73, "Hf20–O50": 3.07, "Hf28–O89": 3.09, "Hf36–O162": 3.3}, "largest_move_of_a_host_atom_angstrom": {"within 5 Å": 1.13, "beyond": 0.41}, "hirshfeld_spins": {"N226": 0.65, "O78": 0.21}, "hyperfine_couplings_MHz": [{"atom": "N226", "isotope": "N-14", "isotropic": 32.6, "principal_values": [-7.2, -4.6, 109.6]}, {"atom": "O78", "isotope": "O-17", "isotropic": -26.6, "principal_values": [-104.4, 10.4, 14.2]}, {"atom": "Hf3", "isotope": "Hf-177", "isotropic": -15.2, "principal_values": [-16.6, -15.8, -13.2]}, {"atom": "Hf25", "isotope": "Hf-177", "isotropic": -10.1, "principal_values": [-11.0, -10.6, -8.7]}], "localised_orbitals": [{"eV": -0.5, "spin": "down", "filling": 1.0, "share_on_the_near_atoms": 0.59, "largest_shares": {"N226": 0.29, "O78": 0.1, "O97": 0.05}}, {"eV": -0.47, "spin": "up", "filling": 1.0, "share_on_the_near_atoms": 0.64, "largest_shares": {"N226": 0.34, "O78": 0.17, "O97": 0.11}}, {"eV": 3.18, "spin": "down", "filling": 0.0, "share_on_the_near_atoms": 0.95, "largest_shares": {"N226": 0.56, "O78": 0.18}}], "included_correction_for_periodic_images_eV": 0.21, "near_atoms_angstrom": {"N226": [-0.12, -0.04, -0.4], "O78": [-1.05, -0.48, -1.32], "Hf40": [1.05, 1.52, 1.25], "Hf3": [0.72, -1.41, -1.87], "Hf25": [-1.74, 1.43, -0.97], "O222": [2.54, 0.26, 0.59], "O177": [-2.65, 0.46, 0.65], "O162": [1.14, -1.4, 2.13], "O198": [-0.66, 2.75, 0.28], "O207": [-0.61, 0.76, 2.69], "O64": [-0.26, 2.03, -2.24], "O210": [-1.78, -2.25, 0.97], "O80": [2.13, -2.15, -0.77], "O109": [2.05, 0.23, -2.37], "Hf36": [-2.11, -0.81, 2.23], "O50": [1.85, 2.65, -0.2], "Hf24": [2.83, -1.73, 1.18], "Hf20": [3.74, 0.41, -1.14], "O220": [-3.6, 0.74, -1.84], "O100": [-2.8, 3.21, -1.23], "O195": [4.66, -1.26, -0.28], "O69": [4.17, 2.27, -1.94], "O56": [-2.37, 1.72, -4.23], "Hf34": [3.37, 3.9, -0.87], "O219": [-3.99, -1.63, -3.13], "Hf17": [-3.67, 0.2, -3.89], "O106": [4.61, -0.57, -2.79], "O160": [-0.92, 4.52, -3.08], "O91": [5.48, 1.14, -0.14], "Hf8": [-4.79, 2.58, -1.44], "O211": [-2.46, -1.06, -5.08], "Hf9": [-2.57, 3.76, -3.9], "O84": [3.03, 2.86, -4.71], "O163": [-4.55, 3.11, -3.39], "O113": [-1.6, 3.53, -5.76], "O194": [-5.01, 0.92, -5.09], "Hf11": [5.05, 2.84, -4.99], "O184": [-3.11, 5.47, -4.85], "O204": [-4.26, 3.13, -6.27], "O181": [4.67, 4.8, -4.92], "O65": [4.38, 1.95, -6.88], "Hf12": [-4.67, 1.4, -7.34], "Hf13": [-3.11, 4.76, -6.81]}}, "change of HSE06's formation energy in a cell of twice the area, eV": 0.14, "higher_forms_without_the_electronic_search": {"r²SCAN": [{"eV_higher": 0.15, "net_spin_moment_mu_B": 1, "new_bonds_angstrom": {"Hf3–N226": 2.43, "Hf9–O100": 2.46, "Hf14–O50": 2.22, "Hf36–O88": 2.36, "Hf36–O179": 2.18, "Hf36–N226": 2.25, "Hf39–O105": 2.29, "O210–N226": 1.38}, "broken_bonds_angstrom": {"Hf9–O204": 3.1, "Hf11–O69": 3.27, "Hf17–O78": 3.08, "Hf20–O50": 3.2, "Hf28–O89": 3.17, "Hf36–O162": 3.39}}, {"eV_higher": 0.21, "net_spin_moment_mu_B": 1, "new_bonds_angstrom": {"Hf1–N226": 2.17, "Hf9–O100": 2.46, "Hf14–O50": 2.21, "Hf36–O88": 2.31, "Hf36–O179": 2.13, "Hf36–N226": 2.16, "Hf39–O105": 2.38, "O210–N226": 1.38}, "broken_bonds_angstrom": {"Hf9–O204": 3.12, "Hf11–O69": 3.29, "Hf17–O78": 3.84, "Hf20–O50": 3.23, "Hf28–O89": 3.1, "Hf36–O162": 3.4}}, {"eV_higher": 0.59, "net_spin_moment_mu_B": 1, "new_bonds_angstrom": {"Hf3–N226": 2.21, "Hf14–O50": 2.27, "Hf36–N226": 2.42, "Hf39–O105": 2.48, "Hf40–N226": 2.85, "O78–N226": 1.39}, "broken_bonds_angstrom": {"Hf9–O204": 2.86, "Hf10–O220": 2.95, "Hf11–O69": 3.26, "Hf17–O78": 3.67, "Hf20–O50": 3.08, "Hf28–O89": 3.07}}]}}, {"charge": "+1", "formation_energy_eV": {"HSE06": 3.57, "HISS": 3.38, "r²SCAN": 4.56}, "in_HSE06": {"net_spin_moment_mu_B": 0, "atoms": [{"atom": "N226", "bonds_angstrom": {"O222": 1.481, "Hf36": 2.149, "Hf3": 2.278, "Hf25": 2.467}, "bond_angles_degrees": [86.2, 97.3, 106.1, 108.7, 116.7, 141.1], "iao_charge": -0.62}, {"atom": "Hf20", "bonds_angstrom": {"O195": 2.043, "O50": 2.121, "O91": 2.127, "O106": 2.148, "O109": 2.152, "O69": 2.161}, "iao_charge": 1.57, "iao_charge_in_the_clean_stack": 1.57}, {"atom": "O222", "bonds_angstrom": {"N226": 1.481, "Hf40": 2.136, "Hf24": 2.223}, "bond_angles_degrees": [85.9, 116.0, 145.4], "iao_charge": -0.51, "iao_charge_in_the_clean_stack": -0.75}, {"atom": "Hf28", "bonds_angstrom": {"O75": 2.014, "O115": 2.025, "O216": 2.038, "O183": 2.047, "O92": 2.108, "O212": 2.37}, "iao_charge": 1.59, "iao_charge_in_the_clean_stack": 1.59}, {"atom": "O89", "bonds_angstrom": {"Hf26": 1.983, "Hf31": 2.25, "Hf2": 2.262}, "bond_angles_degrees": [86.5, 108.6, 147.7], "iao_charge": -0.78, "iao_charge_in_the_clean_stack": -0.8}, {"atom": "Hf33", "bonds_angstrom": {"O189": 2.012, "O107": 2.062, "O219": 2.111, "O77": 2.121, "O106": 2.15, "O215": 2.169}, "iao_charge": 1.56, "iao_charge_in_the_clean_stack": 1.56}, {"atom": "O195", "bonds_angstrom": {"Hf20": 2.043, "Hf24": 2.133, "Hf10": 2.374}, "bond_angles_degrees": [100.5, 113.6, 138.3], "iao_charge": -0.82, "iao_charge_in_the_clean_stack": -0.82}], "new_bonds_angstrom": {"Hf3–N226": 2.28, "Hf14–O171": 2.55, "Hf25–N226": 2.47, "Hf36–N226": 2.15, "Hf40–O209": 2.35, "O44–Si136": 1.95, "O222–N226": 1.48}, "broken_bonds_angstrom": {"Hf20–O222": 2.88, "Hf28–O89": 2.85, "Hf33–O195": 2.94}, "largest_move_of_a_host_atom_angstrom": {"within 5 Å": 1.01, "beyond": 0.65}, "localised_orbitals": [{"eV": -0.25, "spin": "both", "filling": 1.0, "share_on_the_near_atoms": 0.51, "largest_shares": {"N226": 0.23, "O222": 0.09, "O97": 0.08, "O105": 0.07}}, {"eV": 0.07, "spin": "both", "filling": 1.0, "share_on_the_near_atoms": 0.88, "largest_shares": {"N226": 0.36, "O222": 0.28, "O50": 0.06}}], "included_correction_for_periodic_images_eV": 0.05, "near_atoms_angstrom": {"N226": [0.18, 0.0, 0.08], "O222": [1.54, 0.14, 0.67], "Hf36": [-1.13, -0.83, 1.57], "Hf3": [0.45, -1.21, -1.83], "Hf25": [-1.52, 1.28, -1.16], "O177": [-2.52, 0.23, 0.51], "Hf40": [0.83, 2.01, 1.44], "O78": [-1.32, -0.37, -2.23], "O207": [-0.4, 0.9, 2.7], "O198": [-0.31, 2.89, -0.06], "O162": [0.79, -1.81, 2.19], "O80": [1.89, -2.21, -0.77], "O109": [2.0, 0.26, -2.39], "O210": [-1.78, -2.54, 0.97], "O64": [-0.25, 2.21, -2.47], "Hf24": [2.61, -1.74, 1.14], "O50": [2.65, 2.2, -0.15], "Hf20": [3.71, 0.66, -1.14], "O195": [4.23, -0.94, 0.03], "Hf10": [-4.45, -0.52, 0.32], "O215": [-4.11, -2.27, -0.65], "O107": [3.43, -2.89, -2.77], "O106": [4.5, -0.62, -2.68], "O219": [-4.03, -1.59, -3.17], "O69": [4.46, 2.33, -2.29], "O91": [-5.43, 1.18, -0.24], "Hf2": [-0.33, -1.43, -5.37], "O77": [4.7, -3.95, -0.75], "Hf33": [5.36, -2.52, -2.17], "O189": [-5.13, -3.78, -3.66], "O89": [-1.27, -1.91, -7.38], "Hf26": [-3.21, -1.55, -7.27], "Hf31": [0.72, -1.37, -8.28], "O92": [-1.25, -5.34, -7.4], "O115": [0.1, -3.22, -9.06], "O183": [-3.43, -3.31, -8.37], "Hf28": [-1.7, -4.15, -9.08], "O212": [-3.45, 5.26, -8.96], "O216": [-0.75, 5.23, -9.87], "O75": [-2.06, -3.44, -10.93]}}, "change of HSE06's formation energy in a cell of twice the area, eV": -0.03, "higher_forms_without_the_electronic_search": {"HSE06": [{"eV_higher": 0.22, "net_spin_moment_mu_B": 0, "new_bonds_angstrom": {"Hf3–N226": 2.16, "Hf14–O50": 2.28, "Hf25–N226": 2.25, "Hf36–N226": 2.21, "Hf39–O105": 2.56, "Hf40–N226": 2.65, "O78–N226": 1.54}, "broken_bonds_angstrom": {"Hf9–O204": 2.91, "Hf10–O220": 2.97, "Hf11–O69": 3.23, "Hf17–O78": 3.68, "Hf20–O50": 3.04, "Hf28–O89": 3.04}}], "r²SCAN": [{"eV_higher": 0.14, "net_spin_moment_mu_B": 0, "new_bonds_angstrom": {"Hf3–N226": 2.16, "Hf14–O50": 2.28, "Hf25–N226": 2.26, "Hf36–N226": 2.22, "Hf39–O105": 2.54, "Hf40–N226": 2.62, "O78–N226": 1.57}, "broken_bonds_angstrom": {"Hf9–O204": 2.94, "Hf10–O220": 2.91, "Hf11–O69": 3.2, "Hf17–O78": 3.66, "Hf20–O50": 3.03, "Hf28–O89": 3.02}}, {"eV_higher": 0.17, "net_spin_moment_mu_B": 0, "new_bonds_angstrom": {"Hf3–N226": 2.17, "Hf25–N226": 2.24, "Hf36–N226": 2.2, "Hf40–N226": 2.63, "O78–N226": 1.57}, "broken_bonds_angstrom": {"Hf10–O220": 2.94, "Hf11–O69": 2.91, "Hf17–O78": 3.64, "Hf28–O89": 2.91}}, {"eV_higher": 0.28, "net_spin_moment_mu_B": 0, "new_bonds_angstrom": {"Hf3–N226": 2.17, "Hf14–O50": 2.37, "Hf25–N226": 2.11, "Hf36–O88": 2.37, "Hf36–O179": 2.15, "Hf40–N226": 2.26, "O64–N226": 1.55}, "broken_bonds_angstrom": {"Hf11–O69": 2.86, "Hf34–O86": 2.9, "Hf36–O162": 3.27}}, {"eV_higher": 0.41, "net_spin_moment_mu_B": 0, "new_bonds_angstrom": {"Hf3–O210": 2.3, "Hf3–N226": 2.18, "Hf9–O100": 2.7, "Hf14–O50": 2.4, "Hf25–N226": 2.19, "Hf36–O88": 2.41, "Hf36–O179": 2.18, "Hf39–O105": 2.17, "Hf40–N226": 2.2, "O210–N226": 1.49}, "broken_bonds_angstrom": {"Hf1–O210": 3.17, "Hf2–O105": 3.02, "Hf9–O204": 2.87, "Hf11–O69": 2.9, "Hf28–O89": 3.32, "Hf36–O162": 3.41}}]}}, {"charge": "0", "formation_energy_eV": {"HSE06": 5.39, "HISS": 5.56, "r²SCAN": 5.3}, "in_HSE06": {"net_spin_moment_mu_B": 1, "atoms": [{"atom": "N226", "bonds_angstrom": {"Hf36": 2.184, "Hf3": 2.244, "Hf25": 2.284, "Hf40": 2.288}, "bond_angles_degrees": [90.4, 99.9, 102.4, 102.6, 117.3, 137.0], "iao_charge": -0.74}], "new_bonds_angstrom": {"Hf3–N226": 2.24, "Hf25–N226": 2.28, "Hf36–N226": 2.18, "Hf40–N226": 2.29}, "largest_move_of_a_host_atom_angstrom": {"within 5 Å": 0.13, "beyond": 0.22}, "hirshfeld_spins": {"N226": 0.65, "O222": 0.11}, "hyperfine_couplings_MHz": [{"atom": "N226", "isotope": "N-14", "isotropic": 27.2, "principal_values": [-7.8, -7.5, 96.9]}, {"atom": "O222", "isotope": "O-17", "isotropic": -28.3, "principal_values": [-66.8, -9.2, -8.8]}, {"atom": "Hf25", "isotope": "Hf-177", "isotropic": 26.4, "principal_values": [20.1, 20.2, 38.7]}, {"atom": "O177", "isotope": "O-17", "isotropic": -16.6, "principal_values": [-37.5, -6.2, -6.1]}], "localised_orbitals": [{"eV": 2.38, "spin": "down", "filling": 0.0, "share_on_the_near_atoms": 0.93, "largest_shares": {"N226": 0.58, "O222": 0.1}}], "included_correction_for_periodic_images_eV": 0.0, "near_atoms_angstrom": {"N226": [0.0, 0.0, 0.0], "Hf36": [-1.13, -0.91, 1.63], "Hf3": [0.37, -1.25, -1.83], "Hf25": [-1.61, 1.18, -1.12], "Hf40": [1.11, 1.63, 1.16], "O222": [2.42, 0.12, 0.66], "O177": [-2.53, 0.19, 0.54], "O78": [-1.43, -0.42, -2.32], "O162": [0.93, -1.66, 2.08], "O198": [-0.37, 2.81, 0.16], "O207": [-0.44, 0.86, 2.71], "O80": [1.88, -2.23, -0.82], "O64": [-0.2, 2.06, -2.31], "O109": [1.97, 0.21, -2.39], "O210": [-1.68, -2.62, 0.91], "O50": [2.38, 2.3, -0.35], "Hf24": [2.73, -1.84, 1.08]}}, "change of HSE06's formation energy in a cell of twice the area, eV": -0.04, "higher_forms_without_the_electronic_search": {"r²SCAN": [{"eV_higher": 0.21, "net_spin_moment_mu_B": 1, "new_bonds_angstrom": {"Hf3–N226": 2.14, "Hf25–N226": 2.13, "Hf36–O88": 2.41, "Hf36–O179": 2.15, "Hf40–N226": 2.16}, "broken_bonds_angstrom": {"Hf36–O162": 3.31}}]}}, {"charge": "−1", "formation_energy_eV": {"HSE06": 6.62, "HISS": 7.37, "r²SCAN": 5.87}, "in_HSE06": {"net_spin_moment_mu_B": 0, "atoms": [{"atom": "N226", "bonds_angstrom": {"Hf36": 2.128, "Hf3": 2.133, "Hf25": 2.137, "Hf40": 2.204}, "bond_angles_degrees": [93.5, 100.2, 100.5, 106.6, 116.6, 133.9], "iao_charge": -0.95}], "new_bonds_angstrom": {"Hf3–N226": 2.13, "Hf25–N226": 2.14, "Hf36–N226": 2.13, "Hf40–N226": 2.2}, "largest_move_of_a_host_atom_angstrom": {"within 5 Å": 0.11, "beyond": 0.17}, "localised_orbitals": [{"eV": 0.34, "spin": "both", "filling": 1.0, "share_on_the_near_atoms": 0.82, "largest_shares": {"N226": 0.46, "O222": 0.11}}], "included_correction_for_periodic_images_eV": 0.07, "near_atoms_angstrom": {"N226": [-0.04, 0.06, -0.05], "Hf36": [-1.16, -0.81, 1.54], "Hf3": [0.38, -1.19, -1.72], "Hf40": [1.13, 1.55, 1.08], "Hf25": [-1.58, 1.14, -1.07], "O222": [2.61, 0.16, 0.72], "O177": [-2.64, 0.24, 0.58], "O162": [0.94, -1.64, 2.06], "O78": [-1.45, -0.4, -2.37], "O207": [-0.44, 0.89, 2.67], "O198": [-0.33, 2.85, 0.16], "O80": [1.91, -2.22, -0.82], "O64": [-0.2, 2.07, -2.32], "O109": [2.0, 0.21, -2.39], "O210": [-1.69, -2.57, 0.92], "O50": [2.4, 2.27, -0.42], "Hf24": [2.73, -1.82, 1.09]}}, "change of HSE06's formation energy in a cell of twice the area, eV": -0.04}], "to_add_to_HSE06's_formation_energies_eV": {"with O from amorphous HfO₂ that is in equilibrium with the element Hf": -5.2}, "agreement_of_the_functionals": {"formation_energies_of_one_sign": "4 of 7"}, "run_times": ["r²SCAN relaxation in our DFT code (225 atoms): 109 s on 16 vCPUs (AMD EPYC).", "search of the defect's forms with the learned potential PET-MAD, 2 runs (225 atoms): 165 to 193 s each on 16 vCPUs (AMD EPYC, Intel Xeon).", "r²SCAN single point with a search for lower states in our DFT code (225 atoms): 203 s on 16 vCPUs (AMD EPYC).", "r²SCAN rough single points on the proposed forms in our DFT code, 4 runs (225 atoms): 42 to 282 s each on 16 vCPUs (AMD EPYC, Intel Xeon, Intel Xeon 6975P-C).", "r²SCAN relaxation in our DFT code, 35 runs (225 atoms): 12 to 55 s each on one H100.", "relaxations with a learned potential, and not DFT, 13 runs (225 atoms): 9 to 18 s each on one shared H100.", "r²SCAN single point with a search for lower states in our DFT code, 9 runs (225 atoms): 14 to 50 s each on one H100.", "HSE06 relaxation in our DFT code (225 atoms): 633 s on 16 vCPUs (AMD EPYC).", "HSE06 single point with a search for lower states in our DFT code (225 atoms): 48 s on one H200.", "HSE06 relaxation in our DFT code, 17 runs (225 to 450 atoms): 22 to 220 s each on one H100.", "HSE06 single point with a search for lower states in our DFT code, 17 runs (225 atoms): 47 to 207 s each on one H100.", "HISS single point with a search for lower states in our DFT code, 7 runs (225 atoms): 63 to 72 s each on one H100.", "HISS single point with a search for lower states in our DFT code (225 atoms): 75 s on one H200.", "TASK single point with a search for lower states in our DFT code, 7 runs (225 atoms): 15 to 23 s each on one H100.", "TASK single point with a search for lower states in our DFT code (225 atoms): 191 s on 16 vCPUs (AMD EPYC)."]}